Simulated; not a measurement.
{"formula": "VIrSi", "space_group": "P-6m2", "property": "magnetic ground state among collinear orders", "method": {"name": "r²SCAN", "program": "dft", "known_error": "On metals of V to Ni other than oxides and halides in our tests, it told rightly whether a magnet has a net moment or is an antiferromagnet in 82 of 96, made strong magnets' net moments 14% too large on average, and gave moments to 13 of 22 that have no magnetic order. Its competing phases and elements may have used any of our builds. Put on one zero, their energies agreed within 0.13 meV per atom in nine of ten, but about one magnetic run in fifty ended in another state."}, "notes": ["The moments are spins alone, and a site's is that within a sphere whose radius is about 0.4 of its atom's shortest bond.", "The values with spin–orbit coupling rest on a further run, with no atom moved and the spins started along c. All the others leave it out.", "Plain r²SCAN's moments in the antiferromagnetic metals that we tested were about right where the measured ones are large, but 1 to 2 μB too high where those are about 2 μB or less. Plain r²SCAN also gives moments, small or large, to many metals that have no magnetic order."], "caution": "Some of these results are doubtful; see the notes after them.", "structure": {"cell": {"a": 4.126, "c": 2.773}, "sites": [["V", "1a", 0, 0, 0], ["Ir", "1d", "1/3", "2/3", 0.5], ["Si", "1f", "2/3", "1/3", 0.5]], "relaxed_in": "r²SCAN", "starting_structure": "a calculated one from the Alexandria database"}, "values": {"magnetic_order": "antiferromagnetic", "kind_of_order_is_decided_in_this_method": true, "net_moment_μB_per_formula_unit": 0.0, "site_moments_μB": {"V": [1.39, -1.39]}, "with_spin_orbit": {"sizes_of_spin_moments_μB": {"V": 1.35}}, "without_it_on_the_same_k_points": {"sizes_of_spin_moments_μB": {"V": 1.36}}, "list_of_orders": [{"order": "the ground state's order (spins opposed in all of the V–V pairs at 2.74 Å and none at 4.11 Å)", "energy_meV_per_magnetic_atom": -48}, {"order": "spins opposed in all of the V–V pairs at 2.74 Å and 2/3 at 4.11 Å (0.9 μB on V)", "energy_meV_per_magnetic_atom": -10.9}, {"order": "no moments", "energy_meV_per_magnetic_atom": 0}]}, "ground_state": {"method": "r²SCAN", "program": "dft", "energy_above_hull_meV_per_atom": 136}, "notes_on_the_results": {"notes": ["By their coarse meshes of k-points, the list's energies can be several meV off.", "The crystal lies 136 meV per atom above another structure of this formula, one built by analogy with a form of MnIrSi, in space group Pnma.", "Spins are opposed in all of the V–V pairs at 2.77 Å. The spins form alternating (001) layers, 2.8 Å apart. Only some starts reach its moments, and DFT often gives such a metal moments that the real one lacks, so this one's may not be real.", "This is the lowest state found from seven collinear starts. The list's distances and energies, per V, are from rougher runs with fewer k-points, on the structure relaxed from parallel spins. With the two compared states relaxed and with the full k-points, this state lies 57 meV per V below the state without moments."]}}